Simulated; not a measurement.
{"material": "amorphous SiO₂/largely crystalline HfO₂ with an oxide layer of 75% Lu and 25% La", "family": "dipole layers between amorphous silica and largely crystalline hafnia", "design": {"dopant": "La", "codopant": "Lu", "share": 75}, "added_cations_1e14_per_cm2": {"La": 1.81, "Lu": 5.44}, "method": "Learned potentials made this structure. NEP89 quenched the two films, and PET-MAD relaxed them, and then, with every mass set to 25 u, melted the middle of the stack at 5000 K, held it at 3200 K for 4.5 ps, cooled it to 1400 K in 9 ps and then to 100 K, and relaxed it. r²SCAN at 500 eV (PAW, Γ point, dipole correction) then relaxed it for up to 12 steps, towards 0.12 eV/Å. Atoms tagged 0 stayed where the potentials put them, and those tagged 2 moved as one body. The undoped stacks' and crystalline oxides' values were calculated beforehand in the DFT code, with the same PAW files. A threshold shift is the vacuum step of a blank, which is the same stack with a layer of HfO₂, less this stack's.", "check_against_measurements": "This method missed its check: for six elements, differences between mean shifts were 0.32 V off, where 0.25 was allowed and predicting no change gives 0.44. That supports a large change's direction, and not its size. The other quantities are unchecked. No measured shift was compared for Lu.", "limits": "There is no silicon channel, gate metal or fixed charge, and the layer was put at the interface by hand. The potentials have no explicit long-range electrostatics. PET-MAD's energies favour large dipoles more than r²SCAN's do, so it probably exaggerates differences between layers. The slab's free faces can set its gap. The melt's height is fixed by an assumed volume for each oxide, which the added thickness mostly repeats.", "note": "This is one small glass. Its step scatters from glass to glass by 0.6 to 1.2 V, depending on the layer, so only the mean of many is a prediction. A state's shares are as the DFT code divides it among the atoms, and another division would give other shares.", "zero_of_the_shifts": "The blank only adds HfO₂ to HfO₂, which should shift nothing, yet its vacuum step lies 0.26 ± 0.05 V from that of the stack with no layer, for an unknown cause. So the zero of these shifts is unsure by about that much, and those from the blank were mostly more negative than the measured ones.", "threshold_shift_of_all_cells_V": {"mean": -0.294, "standard_error": 0.073, "cells": 128, "mean_from_the_stack_with_no_layer": -0.029}, "r2SCAN": {"vacuum_step_hafnia_less_silica_eV": -1.364, "slab_gap_eV": 3.468, "highest_filled_state_shares": {"Si": 0.0, "O": 0.86, "Hf": 0.01, "La": 0.0, "Lu": 0.12}, "lowest_empty_state_shares": {"Si": 0.0, "O": 0.44, "Hf": 0.55, "La": 0.0, "Lu": 0.0}, "threshold_shift_V": -0.116, "largest_force_left_eV_per_angstrom": 0.117, "dopants": {"La": {"effective_coordination_number": 5.58, "oxygen_bond_angstrom": 2.457, "share_of_its_oxygens_on_Si": 0.36, "share_of_its_oxygens_on_Hf": 0.64}, "Lu": {"effective_coordination_number": 5.15, "oxygen_bond_angstrom": 2.189, "share_of_its_oxygens_on_Si": 0.55, "share_of_its_oxygens_on_Hf": 0.45}}, "Si_O_Si_bridges": 41, "oxygens_on_one_Si": 14, "O_O_bonds": 0}, "structure_from_the_learned_potentials": {"cell_angstrom": [10.5, 10.5, 29.0], "elements": "Si O Si O O O O O O Si O O Si O O O Si O O O Si O O O Si O O O O O Si O Si Si Si Si Si Si O O O O O Si Si O O O Si O O Si O Si Si O O Si O Si O O O O Si O O O O O Si O O Hf O O O O O O O O Hf Hf O Hf O O Hf O O O O O O O O O Hf Hf Hf Hf Hf Hf Hf O Hf O O O O O Hf Hf Hf Hf O O O Hf O O O Hf O O O Hf O O O O O Hf Hf O O O O Hf O Hf O O O La O Lu O O Lu O O Lu O O Lu O Lu La Lu O O O", "tags": "00101001100001000111111100000101000011100011011011010110011001000110111021122122111211212121211222121211122111121121221122221122221212211212122111111111111111111111", "positions_angstrom": [[4.132, 8.754, 6.016], [2.688, 8.373, 5.314], [9.722, 9.131, 12.394], [7.721, 10.191, 6.377], [8.115, 8.901, 12.273], [3.812, 10.216, 6.624], [1.936, 1.716, 6.134], [3.773, 3.1, 10.158], [9.643, 5.356, 14.135], [5.612, 3.394, 6.728], [0.353, 2.418, 8.224], [10.269, 0.332, 6.73], [8.254, 7.881, 8.552], [9.568, 2.558, 10.447], [8.756, 3.938, 7.986], [3.432, 5.638, 8.434], [9.342, 2.672, 8.818], [1.608, 1.552, 10.71], [4.346, 6.114, 12.257], [6.223, 2.187, 10.542], [4.079, 7.577, 11.649], [5.86, 4.75, 10.64], [7.572, 5.915, 17.551], [1.298, 6.374, 9.949], [0.407, 1.832, 6.686], [3.043, 1.366, 8.404], [9.001, 9.326, 8.534], [4.945, 4.82, 6.305], [0.233, 7.231, 5.636], [0.117, 7.981, 11.727], [9.237, 6.753, 6.074], [3.527, 7.659, 10.111], [8.638, 3.799, 6.36], [2.546, 6.866, 9.059], [3.883, 5.871, 6.879], [1.753, 7.31, 6.162], [0.351, 6.372, 11.262], [1.762, 1.532, 18.704], [4.114, 0.569, 10.673], [9.83, 2.774, 5.859], [2.514, 5.866, 5.984], [5.71, 3.415, 8.332], [3.729, 10.443, 17.571], [0.778, 5.44, 14.059], [7.04, 8.724, 6.158], [0.043, 2.437, 12.816], [9.986, 9.249, 14.012], [8.46, 1.379, 8.34], [5.357, 3.416, 9.902], [10.013, 0.162, 11.787], [4.424, 7.41, 6.904], [7.012, 8.7, 11.085], [5.634, 8.903, 5.354], [5.563, 5.024, 12.255], [0.148, 1.675, 11.404], [9.16, 6.843, 7.697], [8.917, 5.226, 5.646], [3.077, 1.64, 9.993], [7.701, 7.65, 10.055], [3.354, 1.25, 6.835], [6.888, 8.104, 7.68], [9.497, 5.597, 11.023], [7.098, 3.296, 6.063], [4.581, 2.198, 6.324], [8.854, 0.055, 7.49], [1.166, 5.644, 12.471], [3.848, 2.732, 15.346], [1.863, 7.658, 7.781], [6.973, 5.519, 12.913], [5.593, 8.274, 11.757], [5.69, 0.777, 11.107], [8.114, 7.74, 5.411], [9.234, 1.533, 23.632], [4.414, 1.798, 17.028], [8.016, 5.032, 20.091], [6.425, 1.531, 23.682], [9.235, 5.035, 23.629], [7.2, 7.977, 19.793], [1.495, 3.282, 21.87], [3.99, 8.532, 23.633], [6.276, 8.436, 15.104], [9.188, 10.481, 18.016], [5.402, 9.299, 16.677], [0.029, 10.28, 23.258], [5.381, 5.379, 19.384], [4.145, 3.66, 19.617], [3.985, 1.538, 23.628], [5.686, 2.619, 18.886], [7.862, 1.532, 22.159], [2.181, 2.015, 17.236], [4.026, 6.781, 21.673], [2.65, 0.226, 14.021], [9.24, 8.534, 23.632], [1.55, 4.163, 14.695], [6.33, 2.568, 16.467], [3.982, 5.035, 23.633], [6.424, 5.031, 23.683], [4.02, 3.289, 21.673], [5.276, 7.255, 19.856], [5.279, 6.782, 23.258], [10.071, 10.416, 19.724], [2.613, 5.033, 22.157], [9.298, 3.567, 19.556], [8.697, 6.913, 18.86], [1.384, 6.612, 19.521], [6.745, 3.282, 21.869], [0.032, 6.782, 23.254], [10.28, 5.431, 19.058], [1.453, 6.682, 14.834], [4.725, 7.976, 18.138], [8.382, 1.513, 19.928], [9.271, 3.281, 21.675], [9.654, 9.654, 16.245], [6.333, 4.337, 17.607], [7.862, 5.032, 22.158], [2.601, 8.851, 17.824], [9.274, 10.281, 21.674], [1.175, 5.033, 23.68], [0.024, 1.028, 15.453], [7.616, 1.343, 17.721], [1.174, 1.531, 23.686], [6.431, 8.534, 23.684], [6.748, 10.281, 21.866], [5.274, 3.282, 23.256], [3.61, 8.536, 15.739], [8.047, 0.431, 15.81], [6.75, 6.784, 21.872], [5.282, 10.28, 23.257], [1.498, 10.283, 21.87], [4.024, 10.279, 21.675], [8.928, 7.926, 16.966], [9.274, 6.784, 21.672], [2.596, 5.062, 20.077], [2.617, 8.533, 22.158], [2.611, 1.533, 22.159], [2.898, 1.974, 19.795], [10.277, 8.292, 19.51], [1.501, 6.784, 21.864], [5.127, 0.48, 15.478], [0.025, 3.281, 23.259], [8.263, 3.331, 17.901], [7.866, 8.532, 22.16], [1.181, 8.531, 23.681], [2.705, 8.208, 19.95], [3.204, 8.39, 12.715], [3.354, 5.36, 15.856], [4.036, 3.963, 17.63], [1.813, 8.767, 14.487], [0.328, 2.046, 19.314], [1.082, 9.172, 16.505], [4.565, 9.745, 13.812], [6.663, 10.147, 10.438], [5.755, 0.69, 12.726], [5.8, 2.371, 14.288], [6.2, 0.09, 17.984], [5.728, 5.215, 15.885], [8.743, 4.301, 12.517], [2.149, 6.786, 17.752], [1.828, 1.999, 14.919], [7.572, 6.568, 15.213], [9.059, 1.155, 14.022], [4.989, 3.729, 12.959], [7.831, 2.756, 13.704], [1.45, 10.421, 18.895]]}, "structure_after_r2SCAN": {"cell_angstrom": [10.5, 10.5, 29.0], "elements": "Si O Si O O O O O O Si O O Si O O O Si O O O Si O O O Si O O O O O Si O Si Si Si Si Si Si O O O O O Si Si O O O Si O O Si O Si Si O O Si O Si O O O O Si O O O O O Si O O Hf O O O O O O O O Hf Hf O Hf O O Hf O O O O O O O O O Hf Hf Hf Hf Hf Hf Hf O Hf O O O O O Hf Hf Hf Hf O O O Hf O O O Hf O O O Hf O O O O O Hf Hf O O O O Hf O Hf O O O La O Lu O O Lu O O Lu O O Lu O Lu La Lu O O O", "tags": "00101001100001000111111100000101000011100011011011010110011001000110111021122122111211212121211222121211122111121121221122221122221212211212122111111111111111111111", "positions_angstrom": [[4.132, 8.754, 6.016], [2.688, 8.373, 5.314], [9.724, 9.16, 12.289], [7.721, 10.191, 6.377], [8.11, 8.952, 12.223], [3.812, 10.216, 6.624], [1.936, 1.716, 6.134], [3.782, 3.125, 10.153], [9.585, 5.531, 14.072], [5.612, 3.394, 6.728], [0.353, 2.418, 8.224], [10.269, 0.332, 6.73], [8.254, 7.881, 8.552], [9.592, 2.586, 10.441], [8.756, 3.938, 7.986], [3.432, 5.638, 8.434], [9.342, 2.672, 8.818], [1.641, 1.527, 10.657], [4.316, 6.171, 12.188], [6.262, 2.249, 10.518], [4.064, 7.648, 11.604], [5.851, 4.838, 10.544], [7.668, 6.001, 17.351], [1.303, 6.329, 9.903], [0.407, 1.832, 6.686], [3.043, 1.366, 8.404], [9.001, 9.326, 8.534], [4.945, 4.82, 6.305], [0.233, 7.231, 5.636], [0.068, 8.015, 11.55], [9.237, 6.753, 6.074], [3.505, 7.715, 10.075], [8.638, 3.799, 6.36], [2.546, 6.866, 9.059], [3.883, 5.871, 6.879], [1.753, 7.31, 6.162], [0.286, 6.396, 11.146], [1.82, 1.663, 18.533], [4.172, 0.601, 10.652], [9.83, 2.774, 5.859], [2.514, 5.866, 5.984], [5.71, 3.415, 8.332], [3.902, 10.576, 17.547], [0.725, 5.578, 13.992], [7.04, 8.724, 6.158], [0.183, 2.433, 12.772], [10.019, 9.265, 13.889], [8.46, 1.379, 8.34], [5.36, 3.457, 9.89], [9.995, 0.201, 11.692], [4.424, 7.41, 6.904], [7.007, 8.742, 11.04], [5.634, 8.903, 5.354], [5.557, 5.114, 12.152], [0.195, 1.692, 11.349], [9.16, 6.843, 7.697], [8.917, 5.226, 5.646], [3.115, 1.655, 9.981], [7.673, 7.658, 10.039], [3.354, 1.25, 6.835], [6.888, 8.104, 7.68], [9.427, 5.653, 10.842], [7.098, 3.296, 6.063], [4.581, 2.198, 6.324], [8.854, 0.055, 7.49], [1.032, 5.644, 12.38], [3.823, 2.868, 15.11], [1.863, 7.658, 7.781], [6.953, 5.656, 12.797], [5.58, 8.342, 11.706], [5.751, 0.819, 11.05], [8.114, 7.74, 5.411], [9.341, 1.651, 23.431], [4.342, 1.952, 16.79], [8.117, 5.154, 19.9], [6.532, 1.649, 23.481], [9.342, 5.153, 23.429], [7.322, 8.06, 19.615], [1.602, 3.4, 21.67], [4.097, 8.65, 23.432], [6.2, 8.573, 14.943], [9.323, 10.754, 17.822], [5.488, 9.444, 16.627], [0.136, 10.398, 23.058], [5.511, 5.435, 19.192], [4.278, 3.736, 19.431], [4.092, 1.656, 23.427], [5.784, 2.656, 18.693], [7.969, 1.651, 21.958], [2.192, 2.088, 17.033], [4.133, 6.899, 21.472], [2.73, 0.334, 13.907], [9.347, 8.652, 23.432], [1.472, 4.312, 14.664], [6.331, 2.662, 16.301], [4.089, 5.154, 23.433], [6.531, 5.149, 23.482], [4.126, 3.407, 21.472], [5.433, 7.309, 19.686], [5.386, 6.9, 23.058], [10.163, 10.522, 19.528], [2.72, 5.151, 21.956], [9.378, 3.693, 19.342], [8.796, 7.033, 18.642], [1.491, 6.703, 19.337], [6.852, 3.4, 21.669], [0.138, 6.9, 23.054], [10.369, 5.555, 18.843], [1.46, 6.834, 14.668], [4.831, 8.037, 18.008], [8.436, 1.659, 19.759], [9.378, 3.399, 21.475], [9.68, 9.807, 16.119], [6.416, 4.443, 17.406], [7.968, 5.151, 21.958], [2.673, 8.992, 17.662], [9.381, 10.399, 21.474], [1.282, 5.151, 23.479], [0.073, 1.062, 15.243], [7.6, 1.45, 17.628], [1.281, 1.649, 23.485], [6.538, 8.652, 23.484], [6.855, 10.399, 21.666], [5.381, 3.401, 23.056], [3.596, 8.683, 15.708], [8.047, 0.54, 15.645], [6.857, 6.902, 21.671], [5.389, 10.399, 23.056], [1.605, 10.401, 21.67], [4.131, 10.397, 21.475], [8.896, 8.091, 16.802], [9.381, 6.902, 21.472], [2.718, 5.177, 19.883], [2.724, 8.652, 21.958], [2.718, 1.651, 21.959], [2.982, 2.104, 19.593], [10.324, 8.443, 19.288], [1.608, 6.902, 21.664], [5.153, 0.591, 15.388], [0.132, 3.399, 23.058], [8.326, 3.442, 17.708], [7.973, 8.651, 21.959], [1.288, 8.649, 23.481], [2.722, 8.342, 19.775], [3.212, 8.461, 12.678], [3.355, 5.492, 15.72], [4.072, 4.048, 17.466], [1.831, 8.943, 14.416], [0.412, 2.198, 19.158], [1.091, 9.292, 16.43], [4.656, 9.774, 13.743], [6.695, 10.18, 10.356], [5.875, 0.719, 12.66], [5.835, 2.43, 14.144], [6.508, -0.078, 17.973], [5.749, 5.344, 15.729], [8.717, 4.455, 12.431], [2.243, 6.902, 17.58], [1.792, 2.119, 14.64], [7.56, 6.746, 15.075], [9.046, 1.209, 13.86], [5.028, 3.785, 12.812], [7.854, 2.842, 13.512], [1.541, 10.558, 18.739]]}, "run_times": ["melt and quench of 2 cells with the learned potential PET-MAD, 64 runs (164 atoms): 2,063 to 4,478 s each on 4 vCPUs (AMD EPYC, Intel Xeon).", "r²SCAN relaxation, 128 runs (164 atoms): 134 to 1,118 s each on 16 vCPUs (AMD EPYC, Intel Xeon).", "HSE06 single point, 4 runs (164 atoms): 460 to 933 s each on 16 vCPUs (AMD EPYC, Intel Xeon)."]}